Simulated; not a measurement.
{"formula": "LaZr4S8", "space_group": "R-3m", "property": "electric field gradients and quadrupole couplings", "method": {"name": "r²SCAN", "program": "dft", "known_error": "In our tests on 74 crystals, 83 quadrupole couplings of various elements lay typically 10% from the measured ones, and within 25% four times in five, though small ones can be far off."}, "notes": ["The gradients are for atoms at rest. Vzz is the tensor's principal value of largest size. A coupling is the size of eQVzz/h, for the isotope's tabulated quadrupole moment Q (Stone, IAEA, INDC(NDS)-0833, 2021). A site's number counts its element's sites in the structure's order."], "structure": {"cell": {"a": 7.303, "c": 20.503}, "sites": [["La", "3a", 0, 0, 0], ["Zr", "3b", 0, 0, 0.5], ["Zr", "9d", 0.5, 0, 0.5], ["S", "6c", 0, 0, 0.238], ["S", "18h", 0.1642, 0.8358, 0.5745]], "relaxed_in": "r²SCAN", "starting_structure": "a calculated one from the Alexandria database"}, "values": {"sites": {"La": {"Vzz_1e21_V_per_m2": -6.52, "asymmetry": 0.0, "Vzz_axis": "along c", "isotope": "139La", "quadrupole_coupling_size_MHz": 32.5, "highest_NQR_line_MHz": 6.96}, "Zr1": {"Vzz_1e21_V_per_m2": -2.8, "asymmetry": 0.0, "isotope": "91Zr", "quadrupole_coupling_size_MHz": 11.9, "highest_NQR_line_MHz": 3.58}, "Zr2": {"Vzz_1e21_V_per_m2": -2.57, "asymmetry": 0.01, "isotope": "91Zr", "quadrupole_coupling_size_MHz": 10.9, "highest_NQR_line_MHz": 3.28}, "S1": {"Vzz_1e21_V_per_m2": -0.11, "asymmetry": 0.0, "isotope": "33S", "quadrupole_coupling_size_MHz": 0.183, "highest_NQR_line_MHz": 0.091}, "S2": {"Vzz_1e21_V_per_m2": -0.42, "asymmetry": 0.36, "isotope": "33S", "quadrupole_coupling_size_MHz": 0.708, "highest_NQR_line_MHz": 0.361}}}, "ground_state": {"method": "r²SCAN", "program": "dft", "energy_above_hull_meV_per_atom": 21, "magnetic_order": "none"}, "notes_on_the_results": {"notes": ["At Zr1, Zr2, S1 and S2, a coarser mesh of k-points may change the gradient by up to a quarter, or by 0.04 × 10²¹ V/m² where it is small."]}, "run_times": {"this_property": ["r²SCAN single point with electric field gradients (13 atoms, 9×9×9 k-mesh): 12 s on 16 vCPUs (AMD EPYC).", "r²SCAN single point with electric field gradients (13 atoms, 320 k-points): 26 s on 4 vCPUs (AMD EPYC).", "Together these used 4.9 vCPU-minutes."]}}